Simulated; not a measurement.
{"formula": "PbTe", "space_group": "Fm-3m", "property": "point defect", "of": {"defect": "La on Pb's site"}, "method": {"name": "HSE06 supercell at one k-point, with the atoms held where r²SCAN+rVV10 left them after a search in PBEsol, and corrected for its size", "program": "VASP 6.6.1, with our DFT code for the band gap and the permittivities, and pydefect 0.10.1 for the correction", "known_error": "Twenty donors' levels were 0.13 eV from measured ones on average, but the eight deeper than 0.1 eV were 0.3 off and the worst 1.2."}, "notes": ["Charges from +1 to −1 were calculated, in a supercell of 54 atoms whose images lie 13.8 Å apart. There, at one mean-value k-point, away from Γ, VASP relaxed nine defect structures with PBEsol, and then, with r²SCAN+rVV10, the best at each charge that the defect held. A relaxation stops, often at its first step in the second functional, once it is predicted to gain under 4 meV more in the first or 8 meV in the second, and that gain is counted. One that runs out of steps may have up to 50 meV left. The size correction (after Kumagai and Oba) uses a static permittivity of over 200.", "Only the nearest neighbours are listed, so longer bonds may be left out.", "A shallow level's depth isn't the hybrid's own, since the model takes its mass and permittivity from the study in r²SCAN.", "The remaining notes are on the crystal's structure and ground state.", "The ground state's two gaps alone don't show whether spin–orbit coupling has inverted the bands.", "Without spin–orbit coupling, the gap in r²SCAN+rVV10 of a compound of Pb, Bi or Po can be far wider than the real one, as it is in PbTe and Bi₂Te₃.", "With spin–orbit coupling a gap in r²SCAN+rVV10 is usually too narrow, unless the bands are inverted, so it needn't be nearer the real one than the gap without."], "caution": "Some of these results are doubtful; see the notes after them.", "structure": {"cell": {"a": 6.491}, "sites": [["Pb", "4a", 0, 0, 0], ["Te", "4b", 0.5, 0.5, 0.5]], "relaxed_in": "r²SCAN+rVV10", "starting_structure": "a calculated one from the Materials Project"}, "values": {"host_band_gap_eV": 1.15, "stable_charges": [1, 0], "transition_levels": [{"charges": "+1/0", "above_valence_band_eV": 1.15, "below_conduction_band_eV": 0.0, "kind": "shallow donor"}]}, "ground_state": {"method": "r²SCAN+rVV10", "program": "our DFT code", "energy_above_hull_meV_per_atom": 0, "magnetic_order": "none"}, "notes_on_the_results": {"notes": ["VASP then ran HSE06 on two of the defect's structures and on the perfect cell, with the atoms held. Those are the states that were stable in r²SCAN or might become so, with any other spin that lay lowest in PBEsol but that neither of the two could hold, and the hybrid hasn't tested any other charge. The valence-band top is the perfect cell's highest level, moved by r²SCAN's step from its k-point to the true top, and the gap of 1.1 eV is HSE06's by our DFT code. These values leave out spin–orbit coupling, which narrows the ground state's gap by 0.93 eV.", "As the Fermi level rises through the gap, the defect's charge goes from +1 to 0. (+1/0) is shallow: no deeper state of its electron was found, and a hydrogen-like model with a calculated band mass of 0.18 free-electron masses binds it by under 0.01 eV. No negative state was found to be stable in the gap.", "Counting from the valence-band top, the study from r²SCAN+rVV10's energies, in the same gap, has (+1/0) shallow, under 0.01 eV from the conduction-band bottom by a hydrogen-like model.", "At a charge of +1, it has 6 Te at 3.22 Å, where Pb had 6 Te at 3.25 Å.", "In HSE06 some of the charge is in a band at a charge of 0, so that state is left out.", "Where La has a partly filled d or f shell, its levels are less sure, since its structures and spins come from semilocal functionals, and a hybrid too can misplace such a shell. At a charge of −1 the extra electrons spread widely from each of the search's usual starting structures that settled in PBEsol, whose conduction band lies too low. So three distorted starting structures were relaxed again at a k-point where that band lies 0.48 eV higher. None gave a settled structure with those electrons localised in the gap. A DX centre isn't ruled out.", "These further numbers aren't settled. A state at a charge of 0 isn't counted, since some of the charge is in a band. If it is counted, then by HSE06's own states, at +1 and 0, (+1/0) lies 0.19 eV inside the conduction band. The energy of so spread an electron depends on the cell. At its one k-point, the perfect crystal's lowest empty level lies 0.28 eV above the conduction-band bottom, and the electron gains up to 0.07 eV by exchange with itself.", "The remaining notes are on the crystal's structure and ground state.", "The crystal's relaxation moved far from the starting structure.", "The crystal's relaxation began in space group Pnma with 8 atoms in the primitive cell, and ended within 0.03 Å of the higher symmetry of space group Fm-3m."]}, "run_times": {"this_property": ["Our DFT code, r²SCAN single point, 2 runs (2 atoms): 3 s (8×8×8 k-mesh) and 6 s (5×5×5 k-mesh) on 4 vCPUs (Intel Xeon).", "Our DFT code, r²SCAN single point with band energies, 3 runs (2 atoms): from 3 s (5×5×5 k-mesh, bands at 47 k-points) to 6 s (5×5×5 k-mesh, bands at 13 k-points) on 4 vCPUs, summing to 13 s.", "Our DFT code, HSE06 single point with band energies (2 atoms, 6×6×6 k-mesh, bands at 1 k-point): 8 s on 16 vCPUs (AMD EPYC).", "Our DFT code, r²SCAN DFPT Γ-point phonons, permittivity and Born charges with their ground state (2 atoms, 7×7×7 k-mesh, 11×11×11 k-mesh for the density and further k-points of its own for the field's response): 46 s on 4 vCPUs (AMD EPYC).", "Our DFT code, r²SCAN DFPT Γ-point phonons with their ground state (2 atoms, 11×11×11 k-mesh): 12 s on 4 vCPUs (AMD EPYC).", "pydefect, finite-size charge corrections, 9 runs: 2 to 3 s each on 4 vCPUs (AMD EPYC), summing to 21 s.", "Its runs, timed or not, include those on the perfect crystal, and the semilocal search for the defect's structures."]}}